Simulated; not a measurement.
{"formula": "Pr6Fe13Ge", "space_group": "I4/mcm", "property": "magnetic ground state among collinear orders", "method": {"name": "r²SCAN", "program": "our DFT code", "known_error": "On metals of V to Ni other than oxides and halides in our tests, it told rightly whether a magnet has a net moment or is an antiferromagnet in 82 of 96, made strong magnets' net moments 14% too large on average, and gave moments to 13 of 22 that have no magnetic order. Its competing phases and elements may have used any of our builds. Put on one zero, their energies agreed within 0.13 meV per atom in nine of ten, but about one magnetic run in fifty ended in another state."}, "notes": ["The moments are spins alone, and a site's is that within a sphere whose radius is about 0.4 of its atom's shortest bond.", "A label such as Pr1 counts that element's sites, in the structure's order.", "Pr is calculated as trivalent, with its 4f electrons held in the core, so their moment and levels are left out. Its PAW file is pslibrary's, regenerated with an added f projector that was set by agreement with VASP.", "r²SCAN puts the magnetic metals Cr, Fe and Co too low in energy beside many of their compounds, so one that has been made can seem unstable, most of all where that element is among its competing phases.", "Plain r²SCAN's moments in the antiferromagnetic metals that we tested were about right where the measured ones are large, but 1 to 2 μB too high where those are about 2 μB or less. Plain r²SCAN also gives moments, small or large, to many metals that have no magnetic order."], "caution": "Some of these results are doubtful; see the notes after them.", "structure": {"cell": {"a": 8.12, "c": 23.272}, "sites": [["Pr", "8f", 0, 0, 0.1098], ["Pr", "16l", 0.1657, 0.6657, 0.1903], ["Fe", "4d", 0, 0.5, 0], ["Fe", "16k", 0.0671, 0.2085, 0], ["Fe", "16l", 0.1124, 0.6124, 0.4062], ["Fe", "16l", 0.1781, 0.6781, 0.0588], ["Ge", "4a", 0, 0, 0.25]], "relaxed_in": "r²SCAN", "starting_structure": "a calculated one from the Materials Project"}, "values": {"magnetic_order_without_4f_moments": "antiferromagnetic", "kind_of_order_is_decided_in_this_method": true, "net_moment_without_4f_moments_μB_per_formula_unit": 0.0, "site_moments_without_4f_moments_μB": {"Pr1": [0.35, -0.35], "Pr2": [0.27, -0.27], "Fe1": [2.52, -2.52], "Fe2": [2.78, -2.78], "Fe3": [2.92, -2.92], "Fe4": [2.74, -2.74]}, "list_of_orders": [{"order": "the ground state's order (spins opposed in none of the Fe1–Fe2 pairs at 2.43 Å, none of the Fe1–Fe4 pairs at 2.45 Å, none of the Fe3–Fe4 pairs at 2.53 Å and all of the Fe3–Fe3 pairs at 7.57 Å)", "energy_meV_per_magnetic_atom": -6.5}, {"order": "parallel spins", "energy_meV_per_magnetic_atom": 0}, {"order": "spins opposed in none of the Fe1–Fe2 pairs at 2.43 Å, none of the Fe1–Fe4 pairs at 2.45 Å, all of the Fe3–Fe4 pairs at 2.53 Å and all of the Fe3–Fe3 pairs at 7.57 Å", "energy_meV_per_magnetic_atom": 218}, {"order": "spins opposed in all of the Fe1–Fe2 pairs at 2.43 Å, none of the Fe1–Fe4 pairs at 2.45 Å, all of the Fe3–Fe4 pairs at 2.53 Å and none of the Fe3–Fe3 pairs at 7.57 Å", "energy_meV_per_magnetic_atom": 246}]}, "ground_state": {"method": "r²SCAN", "program": "our DFT code", "energy_above_hull_meV_per_atom": 32}, "notes_on_the_results": {"notes": ["By their coarse meshes of k-points, the list's energies can be several meV off.", "Spins are parallel out to 7.40 Å, and opposed in all of the Fe3–Fe3 pairs at 7.50 Å and in none of the Fe3–Fe4 pairs at 7.53 Å.", "This is the lowest state found from 32 collinear starts. The list's distances and energies, per Fe, are from rougher runs with fewer k-points, on the structure relaxed from parallel spins. With the two compared states relaxed and with the full k-points, this state lies 7.3 meV per Fe below parallel spins. The list leaves out further states, from +224 up."]}}